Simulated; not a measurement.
{"formula": "Zr2TiN2", "space_group": "C2/m", "property": "plasma frequency and Fermi velocity", "method": {"name": "r²SCAN", "program": "The DFT code and BoltzTraP2 26.3.1", "known_error": "In our tests on 28 metals, its plasma frequencies missed the measured ones by 13% in the median and were mostly too high, most of all in the magnets Fe and FeSn, at 1.7 and 2.6 times the measured."}, "notes": ["BoltzTraP2 interpolated the bands from 1171 irreducible k-points. The sums over the Fermi surface are at 300 K, without spin–orbit coupling. The plasma frequency is Drude's, unscreened. All electrons are taken to have one mean free path λ, which isn't calculated. Correlations that make electrons heavier are left out."], "values": {"plasma_frequency_eV": 3.25, "rms_fermi_velocity_1e5_m_per_s": 4.02, "resistivity_times_mean_free_path_1e-16_ohm_m2": 20.5, "lowest_plasma_frequency_eV": 2.46, "highest_plasma_frequency_eV": 4.03, "resistivity_times_mean_free_path_along_best_axis_1e-16_ohm_m2": 14.9, "resistivity_times_mean_free_path_along_worst_axis_1e-16_ohm_m2": 29.6}, "structure": {"cell": {"a": 10.166, "b": 4.685, "c": 6.212, "beta": 114.15}, "sites": [["Zr", "4i", 0.0176, 0, 0.2626], ["Zr", "4i", 0.3267, 0, 0.8972], ["Ti", "4i", 0.3529, 0, 0.3955], ["N", "4i", 0.172, 0, 0.0894], ["N", "4i", 0.4938, 0, 0.7423]], "relaxed_in": "r²SCAN", "starting_structure": "a calculated one from the Alexandria database"}, "ground_state": {"method": "r²SCAN", "program": "dft", "energy_above_hull_meV_per_atom": 9, "magnetic_order": "none"}, "notes_on_the_results": {"notes": ["The plasma frequency is 4.03 eV at 18° from [10−1], 3.08 at 11° from [101] and 2.46 along b, with a root mean square of 3.25. On their own k-mesh, these sums have 0.34 states per eV and atom at the Fermi level.", "The resistivity times λ is 14.9 × 10⁻¹⁶ Ω m² at 15° from [10−1], 22.0 at 14° from [101] and 29.6 along b, with a harmonic mean of 20.5."]}, "run_times": {"this_property": ["r²SCAN single point with band energies, 5 runs (10 atoms, 384 k-points): from 11 s (bands at 157 k-points) to 20 s (bands at 1,171 k-points) on 16 vCPUs (AMD EPYC), summing to 71 s.", "BoltzTraP2, band interpolation and Boltzmann transport, 3 runs (10 atoms, 4 bands): from 4 s (157 irreducible k-points) to 10 s (1,171 irreducible k-points) on 4 vCPUs (AMD EPYC), summing to 19 s.", "Together these used 20 vCPU-minutes."]}}